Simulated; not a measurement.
{"formula": "PbMgPuO6", "space_group": "P-31c", "property": "orbital make-up of the electronic states", "method": {"name": "r²SCAN, with Löwdin's projections of the states", "program": "our DFT code", "known_error": "In our tests on 61 crystals, our DFT code and VASP agreed within 0.05 eV on a centre and 1 point on a share nine times in ten, but another choice of orbitals often changes a share by 10 to 60% of itself, and typically moves a centre by 0.1 eV, or by 0.3 for an early metal's d and 0.7 for a metal's p."}, "notes": ["Our DFT code projects the states on free atoms' orbitals, made orthogonal by Löwdin's method, and our own script averages over energy, so counts and shares are approximate.", "A shell's centre is the mean energy of the middle 80% of its filled states, over all its element's atoms, and its marks are the means around their 10% and 90% points. Its count includes its share of the bonds, so a formally empty shell has one too.", "What a shell has below the lowest energy that is counted, as in the 2s bands of N, O and F, is left out, so its count can be short.", "Energies are from the Fermi level, and states are counted down to −12 eV, or −17 for Pb 6s. A shell may have gaps between its marks, so its centre is a mean and needn't be a level. Weight in a distant band can pull a mark far out, and the centre too.", "In reality the 5f states of Pu are much changed by spin–orbit coupling and by correlation, which are left out, so their figures are only a rough guide.", "Densities of states are of both spins, and are converged to about 5%, except beside narrow peaks and in dips. Those at the Fermi level are averaged over about 0.1 eV, so beside a steep edge they take in its tail.", "The rest of the states lies in shells that aren't named, such as most elements' outer s, or in no orbital, as between the atoms. Most metals' empty p shells aren't projected on, so their neighbours' counts and shares take in part of that weight.", "The d shell of Pu is wide enough to take in part of the neighbours' states, so its weight in the filled states and at the Fermi level can be too high.", "These states are calculated without spin–orbit coupling, which would split Pb 6p.", "The remaining notes are on the crystal's structure and ground state.", "A partly filled 5f shell has several states in r²SCAN, and a calculation can end in one that is up to 0.1 eV per atom above the lowest, with another gap and another ranking of the magnetic orders.", "r²SCAN can give a metal moments that are too large, or that the real one lacks, and can choose the wrong order."], "caution": "The crystal's structure or ground state is in some doubt; see the notes after the results.", "structure": {"cell": {"a": 5.369, "c": 9.644}, "sites": [["Pb", "2b", 0, 0, 0], ["Mg", "2c", "1/3", "2/3", 0.25], ["Pu", "2d", "2/3", "1/3", 0.25], ["O", "12i", 0.012, 0.3617, 0.6374]], "relaxed_in": "r²SCAN", "starting_structure": "a calculated one from the Alexandria database"}, "values": {"filled_shells": {"Pb 6s": {"electrons_per_atom": 1.4, "centre_eV": -6.43, "lower_mark_eV": -9.1, "upper_mark_eV": -0.3}, "Pb 6p": {"electrons_per_atom": 0.8, "centre_eV": -4.51, "lower_mark_eV": -5.5, "upper_mark_eV": -2.3}, "Pu 6d": {"electrons_per_atom": 1.6, "centre_eV": -4.59, "lower_mark_eV": -6.1, "upper_mark_eV": -3.0}, "Pu 5f": {"electrons_per_atom": 4.8, "centre_eV": -2.71, "lower_mark_eV": -4.4, "upper_mark_eV": -1.1}, "O 2p": {"electrons_per_atom": 4.7, "centre_eV": -3.3, "lower_mark_eV": -5.3, "upper_mark_eV": -1.7}}, "states_at_the_fermi_level_per_eV_per_atom": 0.22, "mean_states_per_eV_per_atom_in_ranges_from_the_fermi_level": {"−1.5 to 0 eV": 0.18, "−0.3 to 0 eV": 0.23, "0 to 0.3 eV": 0.21, "0 to 1.5 eV": 0.59}, "shares_at_the_fermi_level_percent": {"O 2p": 37, "Pu 5f": 28, "Pb 6s": 25, "Pu 6d": 2, "Pb 6p": 1, "the rest": 6}, "states_at_the_fermi_level_per_eV_per_atom_of_its_element": {"Pb 6s": 0.49, "Pb 6p": 0.02, "Pu 6d": 0.038, "Pu 5f": 0.56, "O 2p": 0.12}}, "ground_state": {"method": "r²SCAN", "program": "our DFT code", "energy_above_hull_meV_per_atom": 110, "magnetic_order": "antiferromagnetic", "kind_of_order_is_decided_in_this_method": false}, "notes_on_the_results": {"notes": ["Within 1.5 eV of the Fermi level the density of states, per eV and atom and averaged over about 0.1 eV, is highest (1.49) at +1.15 eV. It stays above half of that from +0.88 to +1.43 eV. Unaveraged, it is under 0.002, as in a gap or a very light band, from about −1.27 to −0.67 eV.", "The remaining notes are on the crystal's structure and ground state.", "The ground state's moments on plutonium are the spins alone, without the orbital moments that spin–orbit coupling brings. The real moments on plutonium, and their order, may be quite different, or they may vanish.", "The magnetic order is undecided, since the lowest states are too close to rank with confidence.", "r²SCAN puts the filled 5f levels of plutonium too high and the empty ones too low, which can close a gap. Such salts are usually insulators, so the real crystal may well have a gap."]}, "run_times": {"this_property": ["Our DFT code, r²SCAN single point with density of states (36 atoms, 192 k-points, 784-point k-mesh for the density of states, spin-polarised): 4.1 min on 16 vCPUs (Intel Xeon)."]}}